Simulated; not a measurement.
{"formula": "LiYb2F7", "space_group": "Cmm2", "property": "Bader charges", "method": {"name": "r²SCAN, with Bader's analysis of the density", "program": "our DFT code", "known_error": "In our tests on over 100 crystals, our DFT code's and VASP's mean charges of an element differed by 0.01 e in the median, and by about 0.3 e at most, in perchlorates, where our DFT code's match a calculation with all the electrons."}, "notes": ["A Bader charge is not an oxidation state: in a salt it's usually smaller, and in an alloy it also counts how the atoms share the space.", "Our own script averages the atoms' charges, and gives any maximum of the density on a bond between two like atoms of a non-metal or metalloid to those atoms.", "The values leave out spin–orbit coupling.", "The remaining notes are on the crystal's structure and ground state.", "r²SCAN binds trivalent Yb too weakly, by about 0.6 eV for each Yb atom beyond its usual error, and divalent YbCl₂ by 0.4, in our tests against measurement. It also puts Yb's filled 4f levels too high, which narrows the gap of a compound of divalent Yb or closes it.", "Beside the open 4f shell of trivalent Ce, Eu or Yb, the gap in r²SCAN usually opens at the 4f levels, and was 4 to 8 times too narrow in our tests on five oxides.", "With spin–orbit coupling a gap in r²SCAN is usually too narrow, so it needn't be nearer the real one than the gap without.", "r²SCAN can choose the wrong magnetic order, or give one to a crystal that really has none."], "values": {"mean_charges_e": {"Li": 0.93, "Yb": 2.36, "F": -0.81}, "mean_basin_volumes_Å3": {"Li": 3.6, "Yb": 11.7, "F": 16.4}}, "structure": {"cell": {"a": 6.866, "b": 10.896, "c": 4.281}, "sites": [["Li", "2a", 0, 0, 0], ["Yb", "4e", 0, 0.3068, 0.0047], ["F", "2b", 0, 0.5, 0.0429], ["F", "4e", 0, 0.2976, 0.5052], ["F", "8f", 0.1858, 0.139, 0.9993]], "relaxed_in": "r²SCAN", "starting_structure": "a guess, made by putting other elements into another crystal's structure, and relaxing or resizing it with learned potentials"}, "ground_state": {"method": "r²SCAN", "program": "our DFT code", "energy_above_hull_meV_per_atom": 70, "magnetic_order": "antiferromagnetic"}, "notes_on_the_results": {"notes": ["The basins leave out 11% of the cell, where the density is under 0.001 electrons per bohr³."]}, "run_times": {"this_property": ["Our DFT code, r²SCAN single point with Bader charges (20 atoms, 162 k-points, spin-polarised): 2.7 min on 16 vCPUs (Intel Xeon)."]}}